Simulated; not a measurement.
{"formula": "CaNi2Si2", "space_group": "I4/mmm", "property": "core-level binding energy in X-ray photoemission", "of": {"line": "Ni 2p3/2"}, "method": {"name": "HSE06 without the valence electrons' spin–orbit coupling, with a core electron lifted to the Fermi level on one atom in a supercell of 40 atoms, and the valence electrons relaxed (ΔSCF)", "program": "dft", "known_error": "In our tests without moments, this calculation in HSE06 put 15 measured lines of elements past Ti too low by 0.4 to 2.8 eV, so only differences between one element's crystals should be set against measurements."}, "notes": ["The energies are the calculation's own, with no measured line to set their scale. In the supercell, the DFT code's search for a lower state of the electrons was off. Satellites, vibrations and surfaces are left out."], "values": {"binding_energy_from_the_fermi_level_eV": 850.57, "counted_from": "the Fermi level"}, "structure": {"cell": {"a": 3.96, "c": 9.65}, "sites": [["Ca", "2a", 0, 0, 0], ["Ni", "4d", 0, 0.5, 0.25], ["Si", "4e", 0, 0, 0.369]], "relaxed_in": "r²SCAN", "starting_structure": "a calculated one from the Materials Project"}, "ground_state": {"method": "r²SCAN", "program": "dft", "energy_above_hull_meV_per_atom": 0, "magnetic_order": "none"}, "notes_on_the_results": {"notes": ["The same calculation in plain r²SCAN gives 856.07 eV. Part of that difference is the core's own, and alike in all of the element's crystals."]}, "run_times": {"this_property": ["HSE06 single point (5 atoms, 288 k-points): 24 s on 16 vCPUs (AMD EPYC).", "HSE06 ΔSCF core-level binding energy from a ground state and a spin-polarised core-hole run (40 atoms, 36 k-points): 41 min on 32 vCPUs (AMD EPYC).", "r²SCAN single point (5 atoms, 288 k-points): 2 s on 4 vCPUs (AMD EPYC).", "r²SCAN ΔSCF core-level binding energy from a ground state and a spin-polarised core-hole run (40 atoms, 36 k-points): 68 s on 16 vCPUs (AMD EPYC).", "Together these used 22 vCPU-hours."]}}